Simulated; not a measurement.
{"formula": "ZnSnSb2", "space_group": "I-42d", "property": "the electronic and static permittivities, Born charges and optical vibrations at Γ", "method": {"name": "a repeat of the dielectric response, starting from the crystal as relaxed in r²SCAN+rVV10", "program": "VASP 6.6.1; our DFT code", "as_run": ["The electronic permittivity wasn't repeated. In r²SCAN+rVV10 the least direct gap is only 0.25 eV, under our limit of 0.3 eV, below which the response to a field may not be converged. The ions' part of the permittivity wasn't repeated."], "the_first_calculation_in_general": "Perturbation theory gives the electronic permittivity and, except in most magnets, the Born charges. Where it can't take the ground state's functional, another stands in. Harmonic vibrations give the ions' part. Against measurements, r²SCAN's electronic permittivity was typically 5% off (HSE06's 2%), at worst 31% high or 66% low, and the top frequency 3%. Across 120 crystals, r²SCAN's static permittivity was typically 4% off below 20, and 21% above. Our DFT code gives the electrons' response and force constants. A repeat uses VASP. Our own scripts take slopes where runs give only forces or Berry phases, impose symmetry and sum rules, find the modes, and apply Gonze and Lee's formulas."}, "notes": ["VASP calculated the vibrations at Γ from displacements in r²SCAN+rVV10, for the crystal as our DFT code relaxed it."], "caution": "Some of these results are doubtful; see the notes after them.", "values": {"lowest_optical_vibration_at_Γ_in_cm⁻¹": 46, "highest_vibration_at_Γ_without_the_longitudinal_shift_in_cm⁻¹": 206}, "structure": {"cell": {"a": 6.28, "c": 12.601}, "sites": [["Zn", "4a", 0, 0, 0], ["Sn", "4b", 0, 0, 0.5], ["Sb", "8d", 0.2233, 0.25, 0.125]], "relaxed_in": "r²SCAN+rVV10", "starting_structure": "a calculated one from the Materials Project"}, "notes_on_the_results": {"notes": ["The electronic permittivity wasn't repeated. In r²SCAN+rVV10 the least direct gap is only 0.25 eV, under our limit of 0.3 eV, below which the response to a field may not be converged. The ions' part of the permittivity wasn't repeated.", "The Born charges weren't repeated either, so only the lowest and highest transverse frequencies count as repeated.", "Optical vibrations at Γ in cm⁻¹, each with the element that has the largest share of its kinetic energy: 46 (×2, 52% Sb), 66 (47% Sb), 68 (×2, 55% Sb), 69 (46% Sb), 133 (100% Sb), 134 (100% Sb), 150 (100% Sb), 152 (×2, 62% Zn), 171 (63% Sn), 182 (×2, 49% Sn), 184 (55% Sb), 188 (×2, 46% Sb), 192 (48% Zn), 196 (×2, 43% Zn), 206 (57% Zn). In a polar crystal these are the transverse frequencies."]}, "run_times": {"this_calculation": ["Our DFT code, r²SCAN+rVV10 finite-difference Γ-point phonons with their ground state (8 atoms, 600 k-points): 11 min on 16 vCPUs (Intel Xeon)."]}}